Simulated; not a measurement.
{"formula": "CaRu2Al9", "space_group": "P6/mmm", "property": "relaxed structure and formation energy", "method": {"name": "r²SCAN", "program": "dft", "known_error": "On alloys and other crystals with few anions or none in our tests, it missed measured formation enthalpies by 0.05 eV per atom and volumes by 1.5% on average. Its competing phases and elements may have used any of our builds. Put on one zero, their energies agreed within 0.13 meV per atom in nine of ten, but about one magnetic run in fifty ended in another state."}, "notes": ["DFT took every step of the relaxation. No distortion of lower symmetry was looked for, except any that an order of spins or orbitals brings, so the crystal may be unstable against one.", "The hull is built from a list of measured and predicted phases of these elements, in the same method. Most of those were relaxed by a learned potential and then loosely by DFT, which in a few left the potential's cell as it was.", "In our tests the cohesive energies of 22 transition metals missed by 0.4 eV per atom on average, and a compound carries its elements' errors in proportion.", "The states at the Fermi level are averaged over about 0.1 eV.", "A label such as Al1 counts that element's sites, in the structure's order.", "The formation energy is relative to fcc Ca, hcp Ru and fcc Al.", "Our list of phases has no other structure of this formula, so none was compared."], "caution": "Some of these results are doubtful; see the notes after them.", "values": {"formation_energy_eV_per_atom": -0.43, "energy_above_hull_meV_per_atom": 90, "cohesive_energy_eV_per_atom": 4.35, "band_gap_eV": 0.0, "states_at_fermi_level_per_eV_per_atom": 0.23, "unenhanced_sommerfeld_coefficient_mJ_per_K2_per_mol_of_atoms": 0.53, "density_g_per_cm3": 3.94, "volume_Å3_per_atom": 17.03, "magnetic_order": "none", "dimensions_of_bonding": 3, "is_polar": false, "nearest_neighbours_Å": {"Ru–Al": 2.46, "Ca–Ca": 3.25}, "neighbours": {"Ca": "2 Ca at 3.25 Å and 12 Al at 3.30 Å", "Ru": "9 Al (3 at 2.46 and 6 at 2.61 Å)", "Al1": "2 Ru at 2.46 Å (180° apart) and 8 Al at 2.80 Å", "Al2": "2 Ru at 2.61 Å, 8 Al (4 at 2.80, 2 at 2.88 and 2 at 3.25 Å) and 2 Ca at 3.30 Å"}, "shortest_distances_of_other_pairs_Å": {"Ru–Ru": 3.25}, "lowest_mixture_of_other_formulas": [{"formula": "CaRu2Al10", "space_group": "Cmcm", "share_of_atoms": 0.812, "formation_energy_eV_per_atom": -0.494, "structure_is_from": "Alexandria"}, {"formula": "RuAl2", "space_group": "Fddd", "share_of_atoms": 0.125, "formation_energy_eV_per_atom": -0.769, "structure_is_from": "the Materials Project"}, {"formula": "CaAl2", "space_group": "Fd-3m", "share_of_atoms": 0.062, "formation_energy_eV_per_atom": -0.363, "structure_is_from": "the Materials Project"}], "energy_above_that_mixture_meV_per_atom": 90}, "structure": {"cell": {"a": 8.528, "c": 3.245}, "sites": [["Ca", "1a", 0, 0, 0], ["Ru", "2c", "1/3", "2/3", 0], ["Al", "3f", 0.5, 0, 0], ["Al", "6m", 0.1948, 0.3896, 0.5]], "relaxed_in": "r²SCAN", "before_relaxation": {"source": "a calculated one from the Alexandria database", "space_group": "P6/mmm", "cell": {"a": 8.418, "c": 3.514}, "sites": [["Ca", "1a", 0, 0, 0], ["Ru", "2c", "1/3", "2/3", 0], ["Al", "3f", 0.5, 0, 0], ["Al", "6m", 0.1999, 0.3998, 0.5]]}}, "notes_on_the_results": {"notes": ["Started from a learned potential's guess instead, DFT relaxes the crystal into another form, which isn't clearly lower.", "No lower state came from starting with parallel or opposed spins."]}, "run_times": {"relaxation_and_ground_state": ["The learned potential PET-MAD, first guess at the structure, which DFT may not use (12 atoms): 12 s on 4 vCPUs (AMD EPYC).", "r²SCAN single point, 13 runs (12 atoms): from 8 s (176 k-points, light settings) to 40 s (250 k-points, spin-polarised, light settings) on 4 vCPUs (Intel Xeon), summing to 3.6 min.", "r²SCAN single point, 6 runs (24 atoms, spin-polarised, light settings): from 6 s (96 k-points) to 18 s (180 k-points) on 16 vCPUs (AMD EPYC), summing to 57 s.", "r²SCAN relaxation, 3 runs (12 atoms): from 8 s (300 k-points, 4 steps) to 14 s (250 k-points, 9 steps) on 16 vCPUs, summing to 32 s.", "r²SCAN relaxation, 2 runs (12 atoms): 13 s (144 k-points, 2 steps) and 19 s (128 k-points, 6 steps) on 4 vCPUs (Intel Xeon).", "r²SCAN single point with band energies (12 atoms, 300 k-points, bands at 118 k-points): 11 s on 16 vCPUs (AMD EPYC).", "Together these used 44 vCPU-minutes."]}}